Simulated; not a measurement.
{"reaction": "[WO₃(OH)]⁻ + C₇H₆O₃ ⇌ [WO₂(C₇H₄O₃)(OH)(H₂O)]⁻", "what": "Exchange of hydroxide, oxide or water for C₇H₆O₃, to give W(VI) with 1 × salicylate, at a net charge of −1", "ligand": {"name": "salicylate", "as_a_neutral_molecule": "C₇H₆O₃", "SMILES_without_its_movable_protons,_and_with_its_donors_numbered": "[O-:1]c1ccccc1C([O-:2])=[O:3]"}, "about": "An equilibrium in water at 25 °C and infinite dilution, of the sort that decides what wet etches, cleans and polishes dissolve and keep in solution. A complex here has one central atom, and is given in its lowest form found, with whatever number of bound waters that has. Ions and ligands are crossed to fill series, so many of these species would really precipitate, polymerise or react further, or form too slowly to be seen, and none of that is considered.", "series": ["Exchange of hydroxide, oxide or water for C₇H₆O₃, to give M(VI) with 1 × salicylate, at a net charge of −1", "Exchange of hydroxide, oxide or water for L, with a charge of 0, to give W(VI) with 1 × L, at a net charge of −1", "Exchange of hydroxide, oxide or water for C₇H₆O₃, to give W(VI) with n × salicylate, at a net charge of −1", "Exchange of hydroxide, oxide or water for C₇H₆O₃, to give W(VI) with 1 × salicylate, at a net charge of q"], "method": {"solvent": "There are two models of the water, both inside a continuum. The fuller one gives each solute 12 explicit outer waters, beyond any that are bound to its centre. The other has no outer waters. The continuum has no hydrogen bonds, and hydrates small or highly charged ions too weakly, so without outer waters a reaction that neutralises charge is often too favourable by many powers of ten.", "structures": "The learned potential OrbMol-v2, with a cheap continuum and corrections from DFT, searched the number of bound waters, the donors, the protons' places, the shape and the conformation. The lowest forms were then relaxed in B3LYP-D4 by PySCF, in C-PCM water with SMD's radii, with def2-SVP on H to F, def2-TZVP on heavier atoms (less the main groups' f functions), and diffuse functions on N, chalcogens and halogens. They were ranked by their free energy in ωB97M-V, the main method, less 8 kJ/mol for each bound water, which is our estimate of its gain from outer waters. The lowest was given outer waters, as were any close second and any likely form with one or two more bound waters, which may last only among outer ones. The lowest of those was then taken, by that method and the potential's vibrations, or by DFT's own where those were in doubt. It's used in every method. The model with no outer waters uses the form from which that cluster was begun, which needn't be its own lowest. Except under its clusters, a species is described below as it is with no outer waters.", "outer_waters": "The learned potential searched about 250 arrangements of the outer waters on that form, and B3LYP-D4 relaxed the whole of the likeliest cluster in which the solute keeps its protons and ligands. Its vibrations are from one-sided differences of DFT's forces, less the potential's estimate of their anharmonic error. A solute X has the chemical potential of X(H₂O)₁₂, less that of (H₂O)₁₂ at a twelfth of the liquid's concentration. One minimum so stands for the liquid's many arrangements. Bound waters may come off as it relaxes, which leaves more than 12 outer ones, and those further ones are subtracted at water's own chemical potential. The solute's conformation isn't searched again among the waters, so it may keep an inner hydrogen bond that they would really open. A free ligand, or an ion with only water's ligands, usually has the mean of two or three independent searches. Any CCSD(T) value with outer waters is ωB97M-V's, plus what CCSD(T) changes in the reaction without them, in which each proton is for this counted as H₃O⁺ less H₂O. There is none if a species has another form among the waters.", "free_energies": "All methods share the terms for nuclear motion: a rigid rotor with B3LYP-D4's unscaled harmonic vibrations, from differences of its forces, with Grimme's free-rotor entropy for modes under about 100 cm⁻¹. Small imaginary wavenumbers, which waters' nearly free turns often give, count as real. The terms include the spin's multiplicity and the symmetry number, which for a complex and its clusters is that of its donors on the nearest ideal polyhedron, halved if it's chiral and its ligand isn't. A linear complex has the whole molecule's, if that is larger. Other forms, conformers and orbital degeneracy aren't counted. Solutes are at 1 mol/L, and water is the pure liquid.", "stand_ins": "So it searched again, with a closed-shell element standing in for the centre, for the forms and outer waters of [WO₃(OH)]⁻, and for the forms and outer waters of [WO₂(C₇H₄O₃)(OH)(H₂O)]⁻. DFT relaxed both results with the real element, and the second was taken if it was clearly lower or a new form.", "energies": "Final energies are single points by PySCF, in the def2-TZVPD basis with density fitting, in SMD's continuum of water at 25 °C, with SMD18's radii for Br and I and at least 2 Å for each metal. Elements past Kr have def2's scalar-relativistic core potentials, and there is no other relativity, no spin–orbit coupling and no counterpoise correction. The second continuum is C-PCM, with 1.2 times the van der Waals radii (1.32 Å for H, and at least 2.4 Å for metals) and no surface tensions. The values in a vacuum are on the same structures. There most ions with two or more negative charges don't bind their last electrons, which only the basis holds in. CCSD(T) is a composite estimate of its basis limit in a vacuum, with ωB97M-V's solvation energy added: Hartree–Fock in quadruple zeta, MP2's correlation extrapolated from triple and quadruple zeta (both by PySCF), and Psi4's DLPNO-CCSD(T) less its local MP2 in triple zeta, with its normal cut-offs, but for a tight one on pairs and looser ones on triples. The bases are jun-cc-pV(n+d)Z for H, B to F and Al to Cl, cc-pwCVnZ for the d block, and aug-cc-pwCVnZ less its highest diffuse shell for the heavier p block, with core potentials from Cu on. The d block's outer cores and the heavier p block's d shells are correlated, and other cores are frozen. On 14 small reactions of ours, the local approximation was 0.014 eV (0.6% of their mean size) from canonical CCSD(T) on average, and at most 0.04 eV (3%), and bound every complex a little too weakly. ωB97M-V was repeated in def2-QZVPPD, as a check of the basis. Psi4 repeated ωB97M-V as a second code, with PCMSolver's IEF-PCM on the same spheres, in the median of five tilings. It began from PySCF's orbitals in a small basis, and took from PySCF SMD's surface tensions and any core potentials' integrals. The local approximation can err more for a metal's oxo ions than for other species. On seven such reactions it was within 0.04 eV of canonical CCSD(T) for four, and off by 1.0, 2.2 and 2.3 powers of ten for the rest, the last being for HMnO₄'s pKa with no outer waters, which it puts at −2.0 against the canonical −4.3 (about 50% off).", "water": "With outer waters, a water molecule's chemical potential is the step from (H₂O)₁₂ to (H₂O)₁₃, by the means of about 16 searches of each. Without them, it's that of one molecule in the continuum, at 55.34 mol/L.", "properties": "Charges, spins and Wiberg's bond orders are of ωB97M-V's orbitals in SMD, in intrinsic atomic orbitals that are built on the free atoms' Hartree–Fock orbitals. The frontier levels are that calculation's too, where the lowest empty one is often a diffuse state, and the dipole is about the centre of mass.", "tests": "Of 464 species that were searched again with twice the starts, 13 came out over 14 kJ/mol lower with outer waters, which is 2.5 powers of ten in a constant, and 13 as much higher. The largest fall was 25 kJ/mol. Of 925 searches of outer waters on ions that had several, 1 ended over 25 kJ/mol above their middle one, or the lower of two. Such a stray is left out, but wouldn't be noticed in a complex with a ligand, which nearly always has only one. In 189 reactions with no outer waters, ωB97M-V/def2-QZVPPD was 2.9 kJ/mol from the main method on average (4.2% of their free energies' mean size). In 189 reactions with no outer waters, ωB97M-V by Psi4 was 0.9 kJ/mol from the main method on average (1.3% of their free energies' mean size).", "runs": "The runs below include those on rival forms, whose warnings needn't apply to the forms that are used."}, "free_energy's_parts_kJ_per_mol": {"ωB97M-V energy in a vacuum": -91.6, "ωB97M-V SMD solvation": 34.5, "B3LYP-D4 nuclear motion, with spin and symmetry": 46.1, "total with no outer waters": -11.0, "ωB97M-V change to the model with outer waters": -20.9, "total with 12 outer waters": -31.9}, "species": [{"species": "[WO₃(OH)]⁻", "spin": "singlet", "coordination_number": 4, "shape": "tetrahedral", "bonds_to_the_centre": [{"donor": "O", "B3LYP-D4_lengths_Å": [1.763, 1.764, 1.764], "ωB97M-V_bond_orders": [1.48, 1.46, 1.46]}, {"donor": "OH", "B3LYP-D4_lengths_Å": [1.92], "ωB97M-V_bond_orders": [0.77]}], "ωB97M-V_charges_e": {"W": 2.06, "O, on average": -0.88, "OH": -0.44}, "most_positive_proton": {"on": "O", "ωB97M-V_charge_e": 0.421, "B3LYP-D4_bond_length_Å": 0.972}, "ωB97M-V_levels_eV": {"highest filled": -10.281, "lowest empty": 0.87}, "ωB97M-V_dipole_D": 5.67, "ωB97M-V_SMD_solvation_energy_kJ_per_mol": -296.2, "CCSD_T1_diagnostic": 0.0234, "B3LYP-D4_zero_point_energy_kJ_per_mol": 54.7, "symmetry_number": 3, "searched": {"relaxations by the learned potential": 528, "constitutions ranked by DFT": 26, "forms that DFT began to relax": 17}, "other_forms": [{"form": "[WO₂(OH)₃]⁻", "spin": "singlet", "shape": "trigonal bipyramidal", "donors": {"O": 2, "OH": 3}}, {"form": "[WO₂(OH)₃(H₂O)]⁻", "spin": "singlet", "shape": "octahedral", "donors": {"O": 2, "OH": 3, "H₂O": 1}}], "forms_compared_with_outer_waters": {"about": "Each is from its own search, and as DFT left it. Their free energies are by ωB97M-V and the learned potential's vibrations, and are unsure by about 10 kJ/mol. ", "forms": [{"form": "[WO₃(OH)]⁻", "spin": "singlet", "shape": "tetrahedral", "donors": {"O": 3, "OH": 1}, "free_energy_kJ_per_mol": 0}, {"form": "[WO₂(OH)₃(H₂O)]⁻", "spin": "singlet", "shape": "octahedral", "donors": {"O": 2, "OH": 3, "H₂O": 1}, "free_energy_kJ_per_mol": 12}]}, "its_clusters_with_outer_waters": [{"hydrogen_bonds_given_to_the_outer_waters": 1, "hydrogen_bonds_taken_from_them": 6, "ωB97M-V_charge_on_them_e": -0.22, "B3LYP-D4_bonds_to_the_centre_Å": {"O": [1.767, 1.769, 1.77], "OH": [1.892]}, "ωB97M-V_chemical_potential_less_that_with_no_outer_waters_kJ_per_mol": 5.7}, {"hydrogen_bonds_given_to_the_outer_waters": 1, "hydrogen_bonds_taken_from_them": 7, "ωB97M-V_charge_on_them_e": -0.25, "B3LYP-D4_bonds_to_the_centre_Å": {"O": [1.768, 1.771, 1.773], "OH": [1.878]}, "ωB97M-V_chemical_potential_less_that_with_no_outer_waters_kJ_per_mol": -3.4}]}, {"species": "C₇H₆O₃", "spin": "singlet", "the_ligands'_movable_protons_are_on": {"phenolic O": 1, "carboxyl O": 1}, "most_positive_proton": {"on": "O", "ωB97M-V_charge_e": 0.435, "B3LYP-D4_bond_length_Å": 0.976}, "ωB97M-V_most_negative_donor's_charge_e": -0.59, "ωB97M-V_levels_eV": {"highest filled": -8.823, "lowest empty": 0.393}, "ωB97M-V_dipole_D": 3.48, "ωB97M-V_SMD_solvation_energy_kJ_per_mol": -26.5, "CCSD_T1_diagnostic": 0.0147, "B3LYP-D4_zero_point_energy_kJ_per_mol": 313.2, "symmetry_number": 1, "searched": {"relaxations by the learned potential": 176, "constitutions ranked by DFT": 2, "forms that DFT began to relax": 3}, "its_clusters_with_outer_waters": [{"hydrogen_bonds_given_to_the_outer_waters": 1, "hydrogen_bonds_taken_from_them": 3, "ωB97M-V_charge_on_them_e": -0.01, "ωB97M-V_chemical_potential_less_that_with_no_outer_waters_kJ_per_mol": 15.4}, {"hydrogen_bonds_given_to_the_outer_waters": 1, "hydrogen_bonds_taken_from_them": 3, "ωB97M-V_charge_on_them_e": 0.0, "ωB97M-V_chemical_potential_less_that_with_no_outer_waters_kJ_per_mol": 11.0}, {"hydrogen_bonds_given_to_the_outer_waters": 1, "hydrogen_bonds_taken_from_them": 4, "ωB97M-V_charge_on_them_e": -0.02, "ωB97M-V_chemical_potential_less_that_with_no_outer_waters_kJ_per_mol": 16.0}]}, {"species": "[WO₂(C₇H₄O₃)(OH)(H₂O)]⁻", "spin": "singlet", "coordination_number": 6, "shape": "distorted octahedral", "opposite_each_other": ["H₂O and O", "O and phenolic O of C₇H₄O₃", "OH and carboxyl O of C₇H₄O₃"], "bonds_to_the_centre": [{"donor": "carboxyl O of C₇H₄O₃", "B3LYP-D4_lengths_Å": [2.026], "ωB97M-V_bond_orders": [0.53]}, {"donor": "phenolic O of C₇H₄O₃", "B3LYP-D4_lengths_Å": [2.049], "ωB97M-V_bond_orders": [0.48]}, {"donor": "O", "B3LYP-D4_lengths_Å": [1.741, 1.752], "ωB97M-V_bond_orders": [1.64, 1.59]}, {"donor": "OH", "B3LYP-D4_lengths_Å": [1.935], "ωB97M-V_bond_orders": [0.77]}, {"donor": "H₂O", "B3LYP-D4_lengths_Å": [2.451], "ωB97M-V_bond_orders": [0.16]}], "ωB97M-V_charges_e": {"W": 2.05, "C₇H₄O₃": -1.23, "H₂O": 0.11, "O, on average": -0.75, "OH": -0.43}, "most_positive_proton": {"on": "O", "ωB97M-V_charge_e": 0.43, "B3LYP-D4_bond_length_Å": 0.97}, "ωB97M-V_levels_eV": {"highest filled": -8.431, "lowest empty": 0.527}, "ωB97M-V_dipole_D": 13.49, "ωB97M-V_SMD_solvation_energy_kJ_per_mol": -288.2, "CCSD_T1_diagnostic": 0.0195, "B3LYP-D4_zero_point_energy_kJ_per_mol": 369.8, "symmetry_number": 0.5, "searched": {"relaxations by the learned potential": 440, "constitutions ranked by DFT": 61, "forms that DFT began to relax": 18}, "other_forms": [{"form": "[WO₂(C₇H₅O₃)(OH)₂]⁻", "spin": "singlet", "shape": "trigonal bipyramidal", "donors": {"carboxyl O of C₇H₅O₃": 1, "O": 2, "OH": 2}, "the_ligands'_movable_protons_are_on": {"phenolic O": 1}}, {"form": "[WO₂(C₇H₄O₃)(OH)]⁻", "spin": "singlet", "shape": "trigonal bipyramidal", "donors": {"phenolic O of C₇H₄O₃": 1, "carboxyl O of C₇H₄O₃": 1, "O": 2, "OH": 1}}], "B3LYP-D4_harmonic_wavenumbers_cm⁻¹": "35 49 106 109 152 158 169 175 191 218 226 235 256 272 295 298 311 350 419 429 435 450 541 563 592 600 634 679 718 740 782 819 852 870 898 900 941 995 1024 1053 1116 1147 1164 1252 1270 1352 1373 1487 1496 1585 1608 1624 1655 3181 3195 3200 3211 3757 3784 3834", "B3LYP-D4_atoms_Å": "W 0.000 0.000 0.000; O 2.015 -0.348 0.119; C 3.087 0.398 0.359; C 4.360 -0.140 0.071; C 5.513 0.596 0.318; C 5.434 1.890 0.858; C 4.186 2.427 1.149; C 3.000 1.704 0.909; C 1.702 2.326 1.260; O 0.596 1.697 0.933; O 1.634 3.412 1.848; H 4.412 -1.147 -0.348; H 6.488 0.159 0.085; H 6.341 2.467 1.049; H 4.105 3.430 1.572; O 0.956 1.277 -1.861; O -0.517 -0.847 1.430; O -1.452 0.770 -0.605; O 0.031 -1.435 -1.298; H 0.778 -2.052 -1.241; H 0.325 1.376 -2.591; H 1.749 0.882 -2.259", "forms_compared_with_outer_waters": {"about": "Each is from its own search, and as DFT left it. Their free energies are by ωB97M-V and the learned potential's vibrations, and are unsure by about 10 kJ/mol. ", "forms": [{"form": "[WO₂(C₇H₄O₃)(OH)(H₂O)]⁻", "spin": "singlet", "shape": "octahedral", "donors": {"phenolic O of C₇H₄O₃": 1, "carboxyl O of C₇H₄O₃": 1, "H₂O": 1, "O": 2, "OH": 1}, "free_energy_kJ_per_mol": 0}, {"form": "[WO₂(C₇H₅O₃)(OH)₂]⁻", "spin": "singlet", "shape": "trigonal bipyramidal", "donors": {"carboxyl O of C₇H₅O₃": 1, "O": 2, "OH": 2}, "the_ligands'_movable_protons_are_on": {"phenolic O": 1}, "free_energy_kJ_per_mol": 30}]}, "its_clusters_with_outer_waters": [{"hydrogen_bonds_given_to_the_outer_waters": 3, "hydrogen_bonds_taken_from_them": 5, "ωB97M-V_charge_on_them_e": -0.08, "B3LYP-D4_bonds_to_the_centre_Å": {"carboxyl O of C₇H₄O₃": [2.041], "phenolic O of C₇H₄O₃": [2.077], "O": [1.75, 1.757], "OH": [1.906], "H₂O": [2.322]}, "ωB97M-V_chemical_potential_less_that_with_no_outer_waters_kJ_per_mol": -5.6}], "the_first_cluster's_B3LYP-D4_atoms_Å": "W 0.000 0.000 0.000; O 2.021 -0.313 0.360; C 3.055 0.504 0.547; C 4.358 0.014 0.315; C 5.467 0.836 0.493; C 5.310 2.167 0.913; C 4.032 2.653 1.158; C 2.892 1.844 0.981; C 1.559 2.411 1.279; O 0.491 1.733 0.960; O 1.438 3.520 1.827; H 4.472 -1.020 -0.016; H 6.466 0.437 0.299; H 6.181 2.811 1.047; H 3.891 3.683 1.490; O 1.005 1.183 -1.727; O -0.583 -0.832 1.425; O -1.461 0.755 -0.619; O 0.135 -1.475 -1.199; H 0.988 -1.704 -1.681; H 0.434 1.362 -2.516; H 1.889 0.919 -2.075; O -1.199 5.117 -1.023; H -1.127 4.971 -0.045; H -0.284 5.207 -1.329; O 2.617 -2.870 1.172; H 3.258 -2.748 1.889; H 2.393 -1.954 0.872; O -2.371 2.867 -2.110; H -2.122 2.137 -1.495; H -1.951 3.674 -1.727; O 0.088 -3.405 2.215; H 1.009 -3.354 1.874; H -0.271 -2.521 1.979; O 0.222 -3.435 4.964; H 0.182 -4.367 5.223; H 0.175 -3.447 3.975; O 3.719 -3.886 -1.117; H 4.675 -3.731 -1.106; H 3.395 -3.571 -0.237; O -0.675 1.667 -3.804; H -0.386 2.178 -4.574; H -1.334 2.230 -3.313; O -1.040 4.631 1.662; H -1.014 5.442 2.191; H -0.148 4.213 1.782; O 2.309 -2.064 -2.578; H 2.882 -2.716 -2.103; H 2.824 -1.230 -2.644; O -1.343 -1.039 -3.577; H -1.159 -0.089 -3.744; H -0.928 -1.206 -2.703; O 0.759 -2.361 -4.900; H 1.386 -2.341 -4.146; H -0.035 -1.907 -4.534; O 3.460 0.454 -2.729; H 3.742 0.834 -3.576; H 4.175 0.646 -2.100"}], "run_times": ["a search by a learned potential (OrbMol-v2, with a cheap continuum), with single points by B3LYP-D4 in C-PCM water in PySCF, 3 runs (3 to 16 atoms): 18 to 310 s each on 8 vCPUs (AMD EPYC, Intel Xeon).", "relaxation of the likeliest forms by B3LYP-D4 in C-PCM water, in PySCF, 2 runs (3 to 9 atoms): 17 to 151 s each on 4 vCPUs (AMD EPYC).", "a search by a learned potential (OrbMol-v2, with a cheap continuum), with single points and forces by B3LYP-D4 in C-PCM water in PySCF (15 atoms): 215 s on 8 vCPUs (Intel Xeon).", "relaxation of the likeliest forms by B3LYP-D4 in C-PCM water, in PySCF, 6 runs (12 to 25 atoms): 144 to 1,053 s each on 8 vCPUs (AMD EPYC, Intel Xeon).", "a search by a learned potential (OrbMol-v2, with a cheap continuum and a closed-shell stand-in for the centre), with single points by B3LYP-D4 in C-PCM water in PySCF (15 atoms): 76 s on 8 vCPUs (AMD EPYC).", "a search by a learned potential (OrbMol-v2, with a cheap continuum and a closed-shell stand-in for the centre), with single points and forces by B3LYP-D4 in C-PCM water in PySCF (15 atoms): 191 s on 8 vCPUs (AMD EPYC).", "vibrations by B3LYP-D4 in C-PCM water, in PySCF, 4 runs (3 to 12 atoms): 5 to 345 s each on 4 vCPUs (AMD EPYC).", "def2-TZVPD single points in PySCF, in four functionals in SMD water, and in ωB97M-V also in C-PCM and a vacuum, 7 runs (3 to 19 atoms): 11 to 1,054 s each on 4 vCPUs (AMD EPYC).", "a search for forms with more bound waters by a learned potential (OrbMol-v2, with a cheap continuum), with single points by B3LYP-D4 in C-PCM water in PySCF, 2 runs (15 to 25 atoms): 35 to 90 s each on 8 vCPUs (AMD EPYC, Intel Xeon).", "a search of outer waters by a learned potential (OrbMol-v2, with a cheap continuum), 9 runs (42 to 58 atoms): 516 to 1,346 s each on 32 vCPUs (AMD EPYC, Intel Xeon).", "relaxation with outer waters by B3LYP-D4 in C-PCM water, in PySCF, 11 runs (42 to 52 atoms): 455 to 1,216 s each on 16 vCPUs (AMD EPYC, Intel Xeon).", "a search of outer waters by a learned potential (OrbMol-v2, with a cheap continuum), with a closed-shell stand-in for the centre, 6 runs (42 to 58 atoms): 504 to 1,258 s each on 32 vCPUs (AMD EPYC, Intel Xeon).", "def2-TZVPD single points in PySCF, in three functionals in SMD water, 7 runs (42 to 52 atoms): 573 to 1,363 s each on 16 vCPUs (AMD EPYC, Intel Xeon).", "vibrations with outer waters by B3LYP-D4 in C-PCM water, in PySCF, 11 runs (42 to 58 atoms): 1,557 to 2,705 s each on 32 vCPUs (AMD EPYC, Intel Xeon).", "vibrations by B3LYP-D4 in C-PCM water, in PySCF, 4 runs (16 to 22 atoms): 162 to 841 s each on 16 vCPUs (AMD EPYC, Intel Xeon).", "a search by a learned potential (OrbMol-v2, with a cheap continuum), with single points and forces by B3LYP-D4 in C-PCM water in PySCF (28 atoms): 1,548 s on 16 vCPUs (AMD EPYC).", "a search by a learned potential (OrbMol-v2, with a cheap continuum and a closed-shell stand-in for the centre), with single points and forces by B3LYP-D4 in C-PCM water in PySCF (28 atoms): 1,195 s on 16 vCPUs (AMD EPYC).", "def2-TZVPD single points in PySCF, in four functionals in SMD water, and in ωB97M-V also in C-PCM and a vacuum, 4 runs (22 atoms): 654 to 936 s each on 8 vCPUs (AMD EPYC).", "relaxation with outer waters by B3LYP-D4 in C-PCM water, in PySCF, 4 runs (58 atoms): 1,025 to 1,483 s each on 32 vCPUs (AMD EPYC, Intel Xeon).", "def2-TZVPD single points in PySCF, in three functionals in SMD water, 2 runs (58 atoms): 1,406 to 1,621 s each on 32 vCPUs (AMD EPYC, Intel Xeon).", "ωB97M-V/def2-QZVPPD single point in SMD water, in PySCF, 2 runs (3 to 6 atoms): 8 to 54 s each on 4 vCPUs (AMD EPYC).", "ωB97M-V/def2-QZVPPD single point in SMD water, in PySCF (16 atoms): 101 s on 8 vCPUs (AMD EPYC).", "ωB97M-V/def2-QZVPPD single point in SMD water, in PySCF (22 atoms): 250 s on 16 vCPUs (AMD EPYC)."]}